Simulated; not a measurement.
{"formula": "YVO4", "space_group": "Cmcm", "property": "effective masses", "method": {"name": "r²SCAN without spin–orbit coupling or phonons, as the bare bands' conductivity masses, averaged over each edge's carriers at 300 K", "program": "The DFT code and BoltzTraP2 26.3.1", "known_error": "In our tests against HSE06 with spin–orbit coupling, r²SCAN's mean masses were 8% off for the electrons of 12 semiconductors and 13% off for the holes of nine, which were mostly too light."}, "notes": ["A carrier's mass is the harmonic mean over directions.", "The distance to the next band is the least at one k-point, among the states within 0.1 eV of the edge.", "Coordinates of k are in the reciprocal axes of the conventional cell.", "The remaining notes are on the crystal's structure and ground state.", "In our tests on thirteen oxides of pentavalent V, the gap in r²SCAN was from 13% narrower than the measured one to 30% wider, and more often wider."], "values": {"electron_mass_mₑ": 1.5, "electron_masses_by_direction_mₑ": {"along a": 0.98, "along b": 1.7, "along c": 2.3}, "electron_density_of_states_mass_mₑ": 1.5, "effective_density_of_conduction_states_at_300_K_per_cm3": 4.5e+19, "conduction_bottom_at": "Γ", "distance_to_the_next_conduction_band_eV": 0.28, "hole_mass_mₑ": 2.1, "hole_masses_by_direction_mₑ": {"along a": 0.92, "along b": 3.4, "along c": 17}, "hole_density_of_states_mass_mₑ": 5.3, "effective_density_of_valence_states_at_300_K_per_cm3": 3.1e+20, "valence_top_at": "zone-boundary point k = (0, 0, 0.5)", "distance_to_the_next_valence_band_eV": 0.0}, "structure": {"cell": {"a": 5.781, "b": 8.639, "c": 7.165}, "sites": [["Y", "4a", 0, 0, 0], ["V", "4c", 0, 0.3648, 0.25], ["O", "8f", 0, 0.2555, 0.0582], ["O", "8g", 0.2452, 0.9757, 0.25]], "relaxed_in": "r²SCAN", "starting_structure": "a calculated one from the Open Quantum Materials Database"}, "ground_state": {"method": "r²SCAN", "program": "dft", "energy_above_hull_meV_per_atom": 97, "magnetic_order": "none"}, "notes_on_the_results": {"notes": ["Two bands meet at the valence top, to within 5 meV.", "The remaining notes are on the crystal's structure and ground state.", "The crystal lies 97 meV per atom above another structure of this formula, a measured one (COD 9009764) in space group I4_1/amd."]}, "run_times": {"this_property": ["r²SCAN single point with band energies, 2 runs (12 atoms, 48 k-points): 6 s (bands at 1 k-point) and 12 s (bands at 60 k-points) on 4 vCPUs (AMD EPYC).", "r²SCAN single point with band energies, 4 runs (12 atoms, 48 k-points): from 7 s (bands at 254 k-points) to 12 s (bands at 229 k-points) on 16 vCPUs (AMD EPYC), summing to 39 s.", "BoltzTraP2, band interpolation and Boltzmann transport (12 atoms, 7 bands, 515 irreducible k-points): 8 s on 4 vCPUs (Intel Xeon).", "Together these used 12 vCPU-minutes."]}}